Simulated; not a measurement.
{"formula": "Sr2InTaO6", "space_group": "P2_1/c", "property": "phonon spectrum", "method": {"name": "harmonic phonons by finite displacements in r²SCAN", "program": "The DFT code for the forces and phonopy 4.13 for the interpolation, with our own scripts for the force constants and sums", "known_error": "In our tests of r²SCAN on insulators without moments, the highest optical frequency at Γ, without any longitudinal shift, was typically 1.3% from the measured one (91 crystals) and the entropy at 298 K 1.2% (62), with nine in ten within about 6 and 4%, but one soft polar mode was 30% too low."}, "notes": ["The force constants are from frozen waves at 8 distinct wavevectors, on a superlattice that is at least 11 Å across.", "The LO–TO splitting is from Born charges and ε∞ found by perturbation theory with r²SCAN.", "The sums over the modes are given whether or not the crystal survives to each temperature, and leave out anharmonicity and thermal expansion.", "An instability between the calculated wavevectors could be missed, as could a weak one to a uniform strain.", "The Debye temperature is that of a Debye spectrum with the same mean frequency, and can lie far from the usual one, which rests on the sound waves.", "The dispersion's lines are in the reciprocal axes of the conventional cell, and run from Γ up to the wave that doubles the primitive cell. A point with * is interpolated, which is least sure for the lowest branches, and can make a real mode imaginary. At ζ = 0 the longitudinal modes have their shift for that direction.", "Wavevectors q are in the reciprocal axes of the conventional cell.", "The values leave out spin–orbit coupling.", "The remaining notes are on the crystal's structure and ground state.", "In a wide-gap oxide of Ti, V, Nb, Ta, Mo or W, the gap in r²SCAN is typically 0 to 15% below the measured edge of absorption, by our tests."], "structure": {"cell": {"a": 5.735, "b": 5.766, "c": 9.933, "beta": 125.19}, "sites": [["Sr", "4e", 0.2555, 0.0292, 0.7496], ["In", "2a", 0, 0, 0], ["Ta", "2d", 0.5, 0, 0.5], ["O", "4e", 0.1913, 0.0158, 0.2606], ["O", "4e", 0.2623, 0.7064, 0.0352], ["O", "4e", 0.3327, 0.2264, 0.0375]], "relaxed_in": "r²SCAN", "starting_structure": "a measured one from the Crystallography Open Database"}, "values": {"has_imaginary_modes": false, "highest_frequency_cm-1": 813, "optical_frequencies_at_gamma_cm-1": [87, 93, 96, 104, 107, 110, 115, 119, 124, 130, 133, 134, 138, 139, 146, 147, 164, 171, 186, 203, 210, 210, 211, 216, 228, 237, 242, 245, 252, 253, 267, 277, 291, 296, 304, 317, 340, 355, 368, 370, 403, 416, 422, 438, 448, 560, 561, 562, 566, 570, 574, 580, 581, 588, 725, 794, 813], "frequencies_at_zone_boundary_cm-1": {"q = (0, 0, 1/2)": [63, 63, 64, 64, 103, 103, 109, 109, 114, 114, 120, 120, 125, 125, 142, 142, 162, 162, 164, 164, 171, 171, 184, 184, 218, 218, 224, 224, 244, 244, 249, 249, 271, 271, 287, 287, 308, 308, 323, 323, 386, 386, 407, 407, 430, 430, 434, 434, 561, 561, 564, 564, 569, 569, 585, 585, 726, 726, 806, 806], "q = (1/2, 1/2, 1/2)": [69, 69, 87, 87, 92, 92, 106, 106, 110, 110, 113, 113, 122, 122, 126, 126, 138, 138, 186, 186, 188, 188, 201, 201, 219, 219, 227, 227, 250, 250, 263, 263, 273, 273, 310, 310, 342, 342, 350, 350, 358, 358, 372, 372, 440, 440, 449, 449, 565, 565, 567, 567, 572, 572, 578, 578, 724, 724, 795, 795], "q = (1/2, 0, 0)": [73, 79, 83, 84, 87, 93, 96, 104, 106, 107, 108, 120, 138, 145, 148, 160, 162, 164, 169, 176, 177, 187, 189, 199, 204, 208, 210, 215, 230, 230, 252, 266, 272, 272, 283, 293, 311, 317, 334, 339, 363, 365, 393, 399, 434, 437, 455, 458, 501, 501, 510, 511, 608, 611, 615, 622, 738, 740, 804, 805], "q = (1/2, 0, 1/2)": [75, 75, 83, 83, 94, 94, 104, 104, 105, 105, 122, 122, 133, 133, 148, 148, 153, 153, 167, 167, 182, 182, 193, 193, 205, 205, 219, 219, 245, 245, 260, 260, 274, 274, 290, 290, 317, 317, 337, 337, 369, 369, 389, 389, 443, 443, 450, 450, 501, 501, 565, 565, 578, 578, 612, 612, 734, 734, 803, 803], "q = (0, 1/2, 1/2)": [78, 78, 81, 81, 87, 87, 100, 100, 105, 105, 118, 118, 151, 151, 159, 159, 168, 168, 175, 175, 185, 185, 200, 200, 210, 210, 225, 225, 233, 233, 248, 248, 268, 268, 289, 289, 322, 322, 342, 342, 375, 375, 397, 397, 418, 418, 442, 442, 505, 505, 512, 512, 615, 615, 619, 619, 739, 739, 803, 803], "q = (0, 1/2, 0)": [82, 82, 84, 84, 93, 93, 99, 99, 105, 105, 126, 126, 128, 128, 154, 154, 158, 158, 177, 177, 182, 182, 204, 204, 205, 205, 233, 233, 238, 238, 262, 262, 289, 289, 296, 296, 306, 306, 330, 330, 378, 378, 398, 398, 417, 417, 443, 443, 511, 511, 563, 563, 576, 576, 618, 618, 734, 734, 801, 801], "q = (1/2, 1/2, 0)": [86, 86, 88, 88, 93, 93, 97, 97, 105, 105, 112, 112, 124, 124, 127, 127, 170, 170, 181, 181, 188, 188, 195, 195, 216, 216, 222, 222, 253, 253, 271, 271, 293, 293, 304, 304, 324, 324, 347, 347, 365, 365, 369, 369, 444, 444, 444, 444, 526, 526, 568, 568, 574, 574, 602, 602, 732, 732, 795, 795]}, "dispersion_cm-1": {"(ζ, 0, 0)": {"ζ = 0": [0, 0, 0, 87, 93, 96, 103, 109, 110, 115, 119, 124, 130, 134, 136, 138, 139, 146, 152, 164, 171, 186, 203, 210, 211, 216, 228, 231, 237, 242, 245, 252, 263, 267, 277, 296, 299, 311, 340, 355, 368, 370, 403, 416, 422, 438, 438, 448, 560, 561, 562, 566, 570, 574, 580, 584, 725, 726, 794, 813], "ζ = 1/4*": [46, 54, 86, 90, 94, 98, 103, 105, 106, 109, 120, 126, 130, 133, 137, 146, 148, 155, 158, 165, 168, 183, 191, 210, 213, 218, 222, 227, 233, 241, 246, 265, 269, 271, 281, 299, 311, 313, 318, 331, 368, 383, 390, 408, 428, 441, 449, 449, 517, 524, 536, 546, 596, 597, 600, 606, 729, 733, 800, 809], "ζ = 1/2": [73, 79, 83, 84, 87, 93, 96, 104, 106, 107, 108, 120, 138, 145, 148, 160, 162, 164, 169, 176, 177, 187, 189, 199, 204, 208, 210, 215, 230, 230, 252, 266, 272, 272, 283, 293, 311, 317, 334, 339, 363, 365, 393, 399, 434, 437, 455, 458, 501, 501, 510, 511, 608, 611, 615, 622, 738, 740, 804, 805]}, "(0, ζ, 0)": {"ζ = 0": [0, 0, 0, 87, 93, 96, 106, 107, 110, 115, 119, 125, 130, 133, 134, 138, 146, 147, 150, 164, 171, 191, 203, 210, 210, 215, 228, 229, 238, 242, 245, 252, 253, 277, 291, 295, 304, 317, 340, 355, 367, 368, 403, 405, 416, 422, 444, 448, 560, 561, 562, 566, 573, 579, 581, 588, 721, 725, 794, 813], "ζ = 1/4*": [47, 49, 76, 87, 93, 98, 99, 106, 113, 115, 118, 121, 128, 131, 134, 140, 154, 158, 165, 169, 174, 190, 198, 207, 212, 218, 221, 238, 241, 244, 248, 265, 267, 273, 295, 297, 310, 315, 328, 352, 356, 380, 404, 409, 409, 418, 444, 446, 526, 533, 563, 563, 574, 579, 607, 608, 726, 731, 794, 810], "ζ = 1/2": [82, 82, 84, 84, 93, 93, 99, 99, 105, 105, 126, 126, 128, 128, 154, 154, 158, 158, 177, 177, 182, 182, 204, 204, 205, 205, 233, 233, 238, 238, 262, 262, 289, 289, 296, 296, 306, 306, 330, 330, 378, 378, 398, 398, 417, 417, 443, 443, 511, 511, 563, 563, 576, 576, 618, 618, 734, 734, 801, 801]}, "(0, 0, ζ)": {"ζ = 0": [0, 0, 0, 87, 94, 96, 103, 109, 110, 115, 119, 124, 130, 134, 138, 139, 146, 146, 148, 164, 171, 186, 204, 210, 211, 216, 228, 232, 237, 245, 248, 252, 259, 267, 277, 296, 302, 316, 340, 354, 368, 370, 403, 416, 422, 424, 438, 448, 560, 561, 563, 566, 570, 574, 580, 588, 725, 726, 794, 813], "ζ = 1/4*": [34, 35, 62, 82, 83, 101, 104, 105, 108, 115, 123, 129, 130, 136, 139, 146, 147, 148, 154, 163, 168, 179, 195, 206, 214, 218, 221, 232, 241, 246, 247, 250, 264, 270, 276, 299, 302, 312, 324, 346, 370, 388, 400, 418, 422, 426, 435, 444, 560, 561, 563, 566, 568, 572, 582, 587, 725, 726, 798, 811], "ζ = 1/2": [63, 63, 64, 64, 103, 103, 109, 109, 114, 114, 120, 120, 125, 125, 142, 142, 162, 162, 164, 164, 171, 171, 184, 184, 218, 218, 224, 224, 244, 244, 249, 249, 271, 271, 287, 287, 308, 308, 323, 323, 386, 386, 407, 407, 430, 430, 434, 434, 561, 561, 564, 564, 569, 569, 585, 585, 726, 726, 806, 806]}}, "density_of_states": {"bin_width_cm-1": 50, "percent_of_modes": [0, 10, 16, 12, 11, 10, 8, 6, 7, 0, 5, 6, 3, 0, 3, 1, 2]}, "mean_frequency_cm-1": 305, "mean_frequency_by_element_cm-1": {"Sr": 131, "In": 189, "Ta": 184, "O": 403}, "debye_temperature_of_the_mean_frequency_K": 586, "widest_gap_cm-1": 99, "branch_groups": [{"branches": 48, "range_cm-1": [0, 458], "kinetic_energy_percent": {"O": 50, "Sr": 25, "In": 12, "Ta": 12}}, {"branches": 8, "range_cm-1": [501, 622], "kinetic_energy_percent": {"O": 98}}, {"branches": 2, "range_cm-1": [721, 740], "kinetic_energy_percent": {"O": 96}}, {"branches": 2, "range_cm-1": [794, 813], "kinetic_energy_percent": {"O": 99}}], "zero_point_energy_meV_per_atom": 56.8, "vibrational_free_energy_meV_per_atom": {"50 K": 57, "100 K": 54, "200 K": 43, "298 K": 22, "600 K": -77, "1000 K": -266}, "vibrational_entropy_J_per_K_mol_atoms": {"50 K": 1.7, "100 K": 6.5, "200 K": 15.9, "298 K": 23.4, "600 K": 38.9, "1000 K": 51.2}, "isochoric_heat_capacity_J_per_K_mol_atoms": {"50 K": 4.1, "100 K": 10.1, "200 K": 17.0, "298 K": 20.3, "600 K": 23.5, "1000 K": 24.4}, "isochoric_specific_heat_at_298_K_J_per_g_K": 0.357, "mean_on_site_force_constant_N_per_m": {"Sr": 107, "In": 285, "Ta": 498, "O": 187}, "rms_displacement_along_one_axis_at_298_K_Å": {"Sr": 0.086, "In": 0.059, "Ta": 0.055, "O": 0.089}, "rms_displacement_along_one_axis_at_0_K_Å": {"Sr": 0.041, "In": 0.031, "Ta": 0.026, "O": 0.059}, "rms_displacement_by_axis_at_298_K_Å": {"Sr": {"a": 0.084, "b": 0.088, "c": 0.085}, "In": {"a": 0.059, "b": 0.058, "c": 0.06}, "Ta": {"a": 0.055, "b": 0.055, "c": 0.055}, "O": {"a": 0.086, "b": 0.091, "c": 0.088}}}, "ground_state": {"method": "r²SCAN", "program": "dft", "energy_above_hull_meV_per_atom": 0, "magnetic_order": "none"}, "notes_on_the_results": {"notes": ["The optical frequencies at Γ are without the shift of the longitudinal modes, which takes none above the highest.", "The zone's boundary is listed only where a wave doubles the cell. The softest mode there has 36% of its kinetic energy on Sr, 31% on Ta, 19% on In and 14% on O."]}, "run_times": {"this_property": ["r²SCAN single point, 37 runs (20 atoms, 32 k-points): 15 to 25 s each on 4 vCPUs (AMD EPYC), summing to 12 min.", "r²SCAN single point, 108 runs (40 atoms, 16 k-points): 11 to 32 s each on 16 vCPUs (AMD EPYC), summing to 30 min.", "r²SCAN DFPT permittivity and Born charges with their ground state (20 atoms, 36 k-points, further k-points of its own for the field's response): 23 s on 16 vCPUs (AMD EPYC).", "phonopy, phonon spectrum and thermal properties from given force constants (20 atoms): 6 s on 4 vCPUs (AMD EPYC).", "phonopy, phonon density of states from given force constants (20 atoms): 4 s on 4 vCPUs (AMD EPYC).", "phonopy, phonon dispersion from given force constants (20 atoms): 2 s on 4 vCPUs (AMD EPYC).", "Together these used 8.9 vCPU-hours."]}}